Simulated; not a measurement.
{"formula": "MgZn7Se8", "space_group": "F-43m", "property": "core-level shift in X-ray photoemission", "of": {"line": "Zn 2p", "reference": "zinc, in space group 194"}, "method": {"name": "r²SCAN without spin–orbit coupling, with a core electron taken out of one atom in a supercell of 64 atoms, and the valence electrons relaxed (ΔSCF). Our own script subtracts the reference crystal's result", "program": "VASP 6.6.1, with our DFT code and pydefect 0.10.1 for a charged supercell's images", "known_error": "In our tests on 31 lines of mostly covalent crystals with a gap and no oxygen or halogen, it missed the measured shifts by 0.3 eV on average, usually too high, and by about 0.9 in diamond, AlN and ZnS, while in ionic oxides most shifts were about 1 eV too high."}, "notes": ["The hole leaves the supercell charged. The screening part includes a correction of +0.29 eV for its periodic images, with the electrons' permittivity of 6.1 that our DFT code gives in r²SCAN.", "Counted from the valence band's top, as the known error's measurements of such crystals are too, a shift tells as much of that top as of the atom's charge. Counted from the Fermi level, as most spectra are, the line would lie higher by up to that top's real distance from the conduction band. The top is r²SCAN's, whose error differs between kinds of state, so a small shift between two crystals with unlike tops may be the functional's.", "The sites of Zn are numbered as the structure lists them, and a value without a site is the mean over its atoms.", "A positive shift is a higher binding energy than the reference's. The initial-state part is from the level's depth in the ground state, and the screening part is positive where the hole is screened less well than in the reference. Satellites, vibrations and surfaces are left out.", "The level's depth is from the crystal's own cell, and the screening part from two runs of the supercell with the same settings, with the hole and without. There the hole's atom is a species of its own, and the others may have softer PAW files.", "The reference was calculated at its measured structure.", "The remaining notes are on the crystal's structure and ground state.", "The gap in r²SCAN is typically 20 to 30% too narrow, by our tests."], "values": {"binding_energy_from_the_valence_band_top_eV": 1021.12, "binding_energy_shift_eV": -0.68, "initial_state_part_eV": -1.85, "screening_part_eV": 1.17, "binding_energy_from_the_valence_band_top_by_site_eV": {"Zn1": 1021.13, "Zn2": 1021.12}, "binding_energy_shift_by_site_eV": {"Zn1": -0.66, "Zn2": -0.68}, "initial_state_part_by_site_eV": {"Zn1": -1.83, "Zn2": -1.85}, "screening_part_by_site_eV": {"Zn1": 1.17, "Zn2": 1.17}, "counted_from": "the valence band's top", "reference_counted_from": "the Fermi level"}, "structure": {"cell": {"a": 11.402}, "sites": [["Mg", "4a", 0, 0, 0], ["Zn", "4b", 0.5, 0.5, 0.5], ["Zn", "24g", 0, 0.25, 0.25], ["Se", "16e", 0.128, 0.128, 0.128], ["Se", "16e", 0.6251, 0.6251, 0.6251]], "relaxed_in": "r²SCAN", "starting_structure": "an ordered model of a disordered alloy, made by putting other elements into a structure from the Materials Project or the Crystallography Open Database and relaxing it with the learned potential PET-OMat"}, "ground_state": {"method": "r²SCAN", "program": "our DFT code", "energy_above_hull_meV_per_atom": 9, "magnetic_order": "none"}, "run_times": {"this_property": ["Our DFT code, r²SCAN DFPT permittivity and Born charges with their ground state (16 atoms, 4×4×4 k-mesh, further k-points of its own for the field's response): 38 s on 16 vCPUs (AMD EPYC).", "pydefect, image-charge correction: 2 s on 4 vCPUs (AMD EPYC).", "Its runs, timed or not, include those on its reference."]}}